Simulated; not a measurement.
{"formula": "ZnSnSbAs", "space_group": "Cc", "property": "surface energy and band edges", "of": {"face": "(1 1 -1)", "terminations": ["Zn, with As at 0.53 Å and Zn at 1.20 Å beneath it as cut", "Sb, with Sn at 0.84 Å and Sb at 1.50 Å beneath it as cut"]}, "method": {"name": "r²SCAN+rVV10 on a slab", "program": "dft"}, "notes": ["The cut breaks 7.3 Zn–Sb (2.63 Å) and 2.4 Sn–As (2.64 Å) bonds per nm², for the two new faces together.", "The slab's two sides differ, so its energy and stress are their means, and any pair of numbers is in the order of the terminations.", "The slab is bare and stoichiometric. A learned potential (PET-OMat) chose its cut.", "The values leave out spin–orbit coupling.", "The remaining notes are on the crystal's structure and ground state.", "The ground state's two gaps alone don't show whether spin–orbit coupling has inverted the bands.", "With spin–orbit coupling a gap in r²SCAN+rVV10 is usually too narrow, unless the bands are inverted, so it needn't be nearer the real one than the gap without."], "caution": "Some of these results are doubtful; see the notes after them.", "structure": {"cell": {"a": 8.575, "b": 8.574, "c": 7.418, "beta": 125.18}, "sites": [["Zn", "4a", 0, 0.1393, 0], ["Sn", "4a", 0.025, 0.3851, 0.5], ["Sb", "4a", 0.1249, 0.1114, 0.7507], ["As", "4a", 0.1498, 0.3632, 0.2494]], "relaxed_in": "r²SCAN+rVV10", "starting_structure": "a calculated one from the Open Quantum Materials Database", "slab": {"atoms": 32, "thickness_A": 21.7, "surface_cell": {"a": 6.06, "b": 7.43, "gamma": 114.0}}}, "values": {"mean_surface_energy_J_per_m2": null, "ionisation_energy_eV": null, "electron_affinity_eV": null}, "ground_state": {"method": "r²SCAN+rVV10", "program": "dft", "energy_above_hull_meV_per_atom": 12, "magnetic_order": "none"}, "notes_on_the_results": {"notes": ["As cut, the slab seems to have an electric field inside, from a polar cut or from charge that passes between its sides, and it wasn't relaxed. Another termination of this face needn't have one. Such a field tilts a slab's levels, and makes its energy depend on its thickness. So its figures are unreliable, and none is given as a value.", "The remaining notes are on the crystal's structure and ground state.", "In r²SCAN+rVV10, a gap as narrow as this crystal's is often half the real one, or less."], "on_the_method": {"known_error": "None applies, since it gives no value."}}, "run_times": {"this_property": ["The learned potential PET-OMat, first guess at the structure, which DFT may not use (8 atoms): 9 s on 4 vCPUs (AMD EPYC).", "The learned potential PET-OMat, screening and relaxations of candidate slabs, 4 runs (at most 128 atoms): from 42 s (1 face) to 2.8 min (14 faces) on 16 vCPUs, summing to 5.4 min.", "r²SCAN+rVV10 single point, 37 runs: from 15 s (16 atoms, 80 k-points) to 6.5 min (64 atoms, 45 k-points, cell with vacuum) on 16 vCPUs, summing to 70 min.", "r²SCAN+rVV10 single point, 3 runs (8 atoms): from 19 s (150 k-points) to 29 s (140 k-points) on 4 vCPUs (AMD EPYC), summing to 73 s.", "r²SCAN+rVV10 relaxation in a fixed cell, 10 runs (cell with vacuum): from 33 s (24 atoms, 12 k-points, 6 steps) to 5.1 min (64 atoms, 18 k-points, 6 steps) on 16 vCPUs (AMD EPYC), summing to 21 min.", "HSE06 single point with band energies, 2 runs (8 atoms, 75 k-points): 39 s (bands at 3 k-points) and 50 s (bands at 5 k-points) on 16 vCPUs (AMD EPYC).", "r²SCAN+rVV10 single point with band energies (8 atoms, 75 k-points, bands at 1 k-point): 12 s on 4 vCPUs (AMD EPYC).", "r²SCAN+rVV10 single point with band energies, 2 runs (64 atoms, bands at 17 k-points, cell with vacuum): 3.6 min (12 k-points) and 4.1 min (15 k-points) on 16 vCPUs (AMD EPYC).", "HSE06 single point (24 atoms, 12 k-points, cell with vacuum): 17 min on 16 vCPUs (AMD EPYC).", "HSE06 single point, 3 runs (48 atoms, cell with vacuum): from 32 min (6 k-points) to 72 min (8 k-points) on 32 vCPUs (AMD EPYC), summing to 2.4 h.", "Together these used 111 vCPU-hours.", "These runs were for 7 cuts of its faces together."]}}